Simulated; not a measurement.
{"formula": "SrAg2SiSe2S2", "space_group": "C2", "property": "band gap", "method": {"name": "HSE06, without phonons or spin–orbit coupling, but for the values that name the coupling", "program": "dft", "known_error": "In our tests on 80 compounds of Cu or Ag, HSE06 missed the measured gap by 0.35 eV on average, and was usually too narrow."}, "notes": ["Coordinates of k are in the reciprocal axes of the conventional cell."], "structure": {"cell": {"a": 10.327, "b": 7.018, "c": 6.907, "beta": 131.11}, "sites": [["Ag", "4c", 0.1957, 0, 0.2095], ["Sr", "2a", 0, 0.4991, 0], ["Si", "2b", 0, 0.0152, 0.5], ["Se", "4c", 0.1589, 0.8165, 0.8476], ["S", "4c", 0.1607, 0.188, 0.4808]], "relaxed_in": "r²SCAN", "starting_structure": "a calculated one from the Open Quantum Materials Database"}, "values": {"band_gap_eV": 1.32, "gap_type": "indirect", "valence_top_at": "zone-boundary point k = (1, 0, 0)", "conduction_bottom_at": "Γ", "least_direct_gap_eV": 1.78, "least_direct_gap_at": "zone-boundary point k = (1, 0, 0)", "band_gap_with_spin_orbit_eV": 1.32}, "ground_state": {"method": "r²SCAN", "program": "dft", "energy_above_hull_meV_per_atom": 22, "band_gap_eV": 0.83, "magnetic_order": "none"}, "notes_on_the_results": {"notes": ["Spin–orbit coupling doesn't change the gap in r²SCAN on this structure, and so is taken not to change HSE06's."]}, "run_times": {"this_property": ["HSE06 single point with band energies (8 atoms, 100 k-points, bands at 2 k-points): 37 s on 16 vCPUs (AMD EPYC).", "HSE06 single point (8 atoms, 100 k-points): 92 s on 16 vCPUs (AMD EPYC).", "r²SCAN+SOC single point with band energies (8 atoms, 96 k-points, with a search for the band edges over many further k-points): 38 s on 16 vCPUs (AMD EPYC).", "Together these used 45 vCPU-minutes.", "Of these, the runs added for a study of the band edges with spin–orbit coupling (methods run: r²SCAN+SOC) used 10 vCPU-minutes.", "A calculation may also rest on runs that weren't added for it."]}}